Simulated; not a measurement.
{"formula": "LiTl2AgSe2", "space_group": "Ibam", "property": "effective masses", "method": {"name": "r²SCAN+rVV10 without spin–orbit coupling or phonons, as the bare bands' conductivity masses, averaged over each edge's carriers at 300 K", "program": "The DFT code and BoltzTraP2 26.3.1", "known_error": "In our tests against HSE06 with spin–orbit coupling, r²SCAN's mean masses were 8% off for the electrons of 12 semiconductors and 13% off for the holes of nine, which were mostly too light."}, "notes": ["A carrier's mass is the harmonic mean over directions.", "The distance to the next band is the least at one k-point, among the states within 0.1 eV of the edge.", "Spin–orbit coupling on its heavy atoms can change the masses markedly.", "Coordinates of k are in the reciprocal axes of the conventional cell.", "The remaining notes are on the crystal's structure and ground state.", "r²SCAN+rVV10 puts Cu's and Ag's filled d levels too high, so such a compound's gap is typically 0.6 to 1.1 eV too narrow, and can close.", "With spin–orbit coupling a gap in r²SCAN+rVV10 is usually too narrow, so it needn't be nearer the real one than the gap without."], "values": {"electron_mass_mₑ": 0.24, "electron_masses_by_direction_mₑ": {"along a": 0.15, "along b": 0.22, "along c": 0.68}, "electron_density_of_states_mass_mₑ": 0.44, "effective_density_of_conduction_states_at_300_K_per_cm3": 7.4e+18, "conduction_bottom_at": "near k = (0.29, 0, 0)", "distance_to_the_next_conduction_band_eV": 1.08, "hole_mass_mₑ": 0.67, "hole_masses_by_direction_mₑ": {"along c": 0.33, "along b": 1.3, "along a": 1.5}, "hole_density_of_states_mass_mₑ": 2.3, "effective_density_of_valence_states_at_300_K_per_cm3": 8.7e+19, "valence_top_at": "near k = (0, 0.5, 0.33)", "distance_to_the_next_valence_band_eV": 0.28}, "structure": {"cell": {"a": 6.045, "b": 16.041, "c": 6.005}, "sites": [["Li", "4a", 0, 0, 0.25], ["Tl", "8j", 0.2314, 0.3252, 0], ["Ag", "4b", 0.5, 0, 0.25], ["Se", "8j", 0.2268, 0.0994, 0]], "relaxed_in": "r²SCAN+rVV10", "starting_structure": "a calculated one from the Alexandria database"}, "ground_state": {"method": "r²SCAN+rVV10", "program": "dft", "energy_above_hull_meV_per_atom": 15, "magnetic_order": "none"}, "run_times": {"this_property": ["r²SCAN+rVV10 single point with band energies, 6 runs (12 atoms, 32 k-points): from 4 s (bands at 40 k-points) to 58 s (bands at 320 k-points) on 16 vCPUs, summing to 2.9 min.", "r²SCAN+rVV10 single point with band energies (12 atoms, 32 k-points, bands at 1 k-point): 10 s on 4 vCPUs (Intel Xeon).", "BoltzTraP2, band interpolation and Boltzmann transport (12 atoms, 5 bands, 751 irreducible k-points): 26 s on 4 vCPUs (AMD EPYC).", "Together these used 48 vCPU-minutes."]}}